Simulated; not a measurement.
{"formula": "Sc8PSe3S3", "space_group": "R-3m", "property": "orbital make-up of the electronic states", "method": {"name": "r²SCAN, with Löwdin's projections of the states", "program": "our DFT code", "known_error": "In our tests on 61 crystals, our DFT code and VASP agreed within 0.05 eV on a centre and 1 point on a share nine times in ten, but another choice of orbitals often changes a share by 10 to 60% of itself, and typically moves a centre by 0.1 eV, or by 0.3 for an early metal's d and 0.7 for a metal's p."}, "notes": ["Our DFT code projects the states on free atoms' orbitals, made orthogonal by Löwdin's method, and our own script averages over energy, so counts and shares are approximate.", "A shell's centre is the mean energy of the middle 80% of its filled states, over all its element's atoms, and its marks are the means around their 10% and 90% points. Its count includes its share of the bonds, so a formally empty shell has one too.", "Energies are from the Fermi level, and states are counted down to −17 eV. A shell may have gaps between its marks, so its centre is a mean and needn't be a level. Weight in a distant band can pull a mark far out, and the centre too.", "Densities of states are of both spins, and are converged to about 5%, except beside narrow peaks and in dips. Those at the Fermi level are averaged over about 0.1 eV, so beside a steep edge they take in its tail.", "The rest of the states lies in shells that aren't named, such as most elements' outer s, or in no orbital, as between the atoms. Most metals' empty p shells aren't projected on, so their neighbours' counts and shares take in part of that weight.", "The d shell of Sc is wide enough to take in part of the neighbours' states, so its weight in the filled states and at the Fermi level can be too high.", "These states are calculated without spin–orbit coupling, which would split Se 4p."], "structure": {"cell": {"a": 7.458, "c": 18.552}, "sites": [["Sc", "6c", 0, 0, 0.2599], ["Sc", "18h", 0.1656, 0.8344, 0.0759], ["P", "3a", 0, 0, 0], ["Se", "9d", 0.5, 0, 0.5], ["S", "9e", 0.5, 0, 0]], "relaxed_in": "r²SCAN", "starting_structure": "a calculated one from the Alexandria database"}, "values": {"filled_shells": {"Sc 3d": {"electrons_per_atom": 2.0, "centre_eV": -3.0, "lower_mark_eV": null, "upper_mark_eV": -0.3}, "P 3p": {"electrons_per_atom": 4.0, "centre_eV": -3.7, "lower_mark_eV": -5.6, "upper_mark_eV": -3.1}, "Se 4p": {"electrons_per_atom": 4.8, "centre_eV": -4.88, "lower_mark_eV": -6.3, "upper_mark_eV": -3.6}, "S 3p": {"electrons_per_atom": 4.7, "centre_eV": -5.71, "lower_mark_eV": -6.7, "upper_mark_eV": -4.5}}, "states_at_the_fermi_level_per_eV_per_atom": 0.46, "mean_states_per_eV_per_atom_in_ranges_from_the_fermi_level": {"−1.5 to 0 eV": 0.39, "−0.3 to 0 eV": 0.44, "0 to 0.3 eV": 0.42, "0 to 1.5 eV": 0.81}, "shares_at_the_fermi_level_percent": {"Sc 3d": 87, "Se 4p": 3, "S 3p": 2, "the rest": 8}, "states_at_the_fermi_level_per_eV_per_atom_of_its_element": {"Sc 3d": 0.75, "P 3p": 0.024, "Se 4p": 0.071, "S 3p": 0.041}}, "ground_state": {"method": "r²SCAN", "program": "our DFT code", "energy_above_hull_meV_per_atom": 39, "magnetic_order": "none"}, "notes_on_the_results": {"notes": ["Part of Sc 3d lies far down, among the s bands, which pull its lower mark down to −8.7 eV, so that isn't given as a value.", "Within 1.5 eV of the Fermi level the density of states, per eV and atom and averaged over about 0.1 eV, is highest (1.42) at the upper end of that range. Within 1.5 eV of the Fermi level it is lowest (0.091) at the lower end of that range."]}, "run_times": {"this_property": ["Our DFT code, r²SCAN single point with density of states (15 atoms, 6×6×6 k-mesh, 11×11×11 k-mesh for the density of states): 29 s on 16 vCPUs (AMD EPYC)."]}}